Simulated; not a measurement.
{"formula": "MgHgS2", "space_group": "R3m", "property": "surface energy and band edges", "of": {"face": "(0 1 -1 5)", "terminations": ["S, with Hg at 0.26 Å beneath it as cut", "Mg, with S at 0.42 Å beneath it as cut"]}, "method": {"name": "r²SCAN on a slab", "program": "dft"}, "notes": ["The cut breaks 5.5 Hg–S (2.55 to 2.56 Å) and 2.7 Mg–S (2.47 Å) bonds per nm², for the two new faces together.", "The slab's two sides differ, so its energy and stress are their means, and any pair of numbers is in the order of the terminations.", "The slab is bare and stoichiometric. A learned potential (PET-OMat) chose its cut.", "The values leave out spin–orbit coupling."], "caution": "Some of these results are doubtful; see the notes after them.", "values": {"mean_surface_energy_J_per_m2": null, "ionisation_energy_eV": null, "electron_affinity_eV": null}, "structure": {"cell": {"a": 4.107, "c": 19.958}, "sites": [["Mg", "3a", 0, 0, 0], ["Hg", "3a", 0, 0, 0.4967], ["S", "3a", 0, 0, 0.3685], ["S", "3a", 0, 0, 0.8772]], "relaxed_in": "r²SCAN", "starting_structure": "a calculated one from the Alexandria database", "slab": {"atoms": 32, "thickness_A": 21.2, "surface_cell": {"a": 4.11, "b": 9.14, "gamma": 77.0}}}, "ground_state": {"method": "r²SCAN", "program": "dft", "energy_above_hull_meV_per_atom": 40, "magnetic_order": "none"}, "notes_on_the_results": {"notes": ["As cut, the slab seems to have an electric field inside, from a polar cut or from charge that passes between its sides, and it wasn't relaxed. Another termination of this face needn't have one. Such a field tilts a slab's levels, and makes its energy depend on its thickness. So its figures are unreliable, and none is given as a value.", "The remaining notes are on the crystal's structure and ground state.", "Another structure of this formula, one from Alexandria in space group Pna2_1, lies 5 meV per atom below the crystal.", "Without spin–orbit coupling, a narrow gap in r²SCAN of a compound of Sb, Te, Hg or Tl can be too wide as well as too narrow."], "on_the_method": {"known_error": "None applies, since it gives no value."}}, "run_times": {"this_property": ["The learned potential PET-OMat, first guess at the structure, which DFT may not use (4 atoms): 12 s on 4 vCPUs (AMD EPYC).", "The learned potential PET-OMat, screening and relaxations of candidate slabs, 4 runs (at most 128 atoms): from 27 s (1 face) to 3.4 min (12 faces) on 16 vCPUs (AMD EPYC), summing to 5.8 min.", "r²SCAN relaxation in a fixed cell, 8 runs (cell with vacuum): from 22 s (28 atoms, 8 k-points, 4 steps) to 95 s (56 atoms, 4 k-points, 17 steps) on 16 vCPUs (AMD EPYC), summing to 5.5 min.", "r²SCAN single point, 11 runs: from 5 s (4 atoms, 108 k-points) to 64 s (4 atoms, 2,100 k-points) on 4 vCPUs (AMD EPYC), summing to 5.2 min.", "r²SCAN single point, 13 runs (cell with vacuum): from 14 s (40 atoms, 4 k-points) to 1.7 min (32 atoms, 84 k-points) on 16 vCPUs, summing to 8.1 min.", "r²SCAN single point with band energies, 4 runs (cell with vacuum): from 51 s (40 atoms, 9 k-points, bands at 20 k-points) to 1.7 min (56 atoms, 9 k-points, bands at 20 k-points) on 16 vCPUs (AMD EPYC), summing to 4.7 min.", "r²SCAN single point with band energies, 2 runs (4 atoms, bands at 1 k-point): 5 s (108 k-points) and 6 s (196 k-points) on 4 vCPUs (AMD EPYC).", "HSE06 single point (4 atoms, 196 k-points): 9 s on 16 vCPUs (AMD EPYC).", "HSE06 single point, 4 runs (cell with vacuum): from 27 s (28 atoms, 4 k-points) to 81 s (40 atoms, 4 k-points) on 16 vCPUs (AMD EPYC), summing to 3.6 min.", "Together these used 7.8 vCPU-hours.", "These runs were for 6 cuts of its faces together."]}}